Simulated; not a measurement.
{"material": "VNi₃ on diamond(111)", "family": "contacts to diamond", "design": {"semiconductor": "diamond", "face": "(111)", "contact": "VNi3", "termination": null}, "name": "VNi₃ on diamond(111)", "semiconductor": "diamond", "semiconductor_face": "(111)", "contact": "VNi3", "contact_structure": "relaxed from COD 1537762", "contact_space_group": "I4/mmm", "spin": "none, so any magnetic order is left out", "terminating_element": null, "segregated_element": null, "method": "Periodic cells of alternating semiconductor and contact, each with two interfaces and its own orientation of the contact, which takes the strain. The learned potential PET-MAD chose each cell's endings and arrangement. Our DFT code then relaxed all but the semiconductor's middle in r²SCAN (PAW, 480 eV). A barrier joins r²SCAN's Fermi level to the bulk's HSE06 band edges through the electrostatic potential in that middle, with spin–orbit coupling in the valence edge. It and the interface energy are means of the cell's two interfaces. The interface energy is against the bulk semiconductor and the strained contact, whose strain energy is the learned potential's, at the chemical potentials given, which are in the middle of any range that is left free, and against the pure element for any added atoms. That with no reservoir has each cell at the potentials that favour it least, of those that the two crystals allow. A relaxation has settled once its forces are under 0.12 eV/Å and the next step promises under 0.03 eV, or once they are under 0.35 eV/Å and two steps have gained under 0.03 eV.", "check_against_measurements": {"summary": "This method failed its comparison with measurements on such contacts. Against published hole barriers of 38 contacts on bare or terminated diamond, it was 0.62 eV off (root mean square), and 0.31 eV too high on average. The difference between two contacts or terminations was 0.66 eV off, which ties with the 0.67 eV of predicting none. Compounds and interface energies are unchecked. That comparison came before terminated faces were made to keep their order, and a rerun of most of those cases was no better. The calculated gap is 5.30 eV, against a measured 5.47 (as quoted by Baumann and Nemanich, Journal of Applied Physics 83, 2072, 1998). So these values are this method's, and aren't known to be a real contact's.", "properties": {}}, "notes": ["every interface is clean and at 0 K; the search lets the outer 3 to 4 Å of each crystal mix, which for a reactive metal can take up most or all of the contact, as that may be only 11 Å thick", "the search is short and can miss the lowest arrangement, and the barriers have no image lowering or band bending", "the k-mesh is shifted to leave out the zone's centre, so states at a band's very edge aren't sampled; a negative barrier means that the Fermi level lies in the band, and its size is rough", "VASP supplied the band edges' small steps from the k-mesh to the true extrema, and the spin–orbit shift"], "electron_barrier_eV": 4.45, "hole_barrier_eV": 0.85, "hse06_band_gap_eV": 5.3, "interface_energy_J_per_m2": 3.3, "interface_energy_with_no_reservoir_J_per_m2": 3.3, "values_are": "means over the cells", "cells_without_a_result": 0, "barrier_standard_error_eV": 0.1, "barrier_standard_error_is": "from the 0.14 eV by which such a contact's cells usually scatter", "chemical_potentials_against_the_elements_eV": {"C": 0.0, "V": -0.45, "Ni": -0.15}, "cells": [{"contact_face": "(112)", "contact_strains_percent": [2.0, 0.6], "area_angstrom2": 22.0, "formula": "C80Ni21V7", "electron_barrier_eV": 4.45, "hole_barrier_eV": 0.84, "interface_energy_J_per_m2": 3.28, "rough_electron_barriers_at_the_semiconductors_upper_and_lower_faces_from_the_field_in_its_middle_eV": [4.52, 4.39], "k_mesh": [6, 6, 1], "largest_force_eV_per_angstrom": 0.233, "relaxation_settled": true, "thickest_mixed_layer_angstrom": 0.0, "contact_atoms": 28, "contact_atoms_over_3.6_angstrom_from_the_semiconductors": 20, "structure_from_the_learned_potential": {"lattice_angstrom": [[0.0, 4.361, 0.0], [-5.035, 0.0, 0.0], [-2.522, -1.224, 35.061]], "species": ["Ni", "V", "Ni", "Ni", "V", "Ni", "Ni", "Ni", "C", "C", "C", "C", "C", "C", "C", "C", "C", "C", "C", "C", "C", "C", "C", "C", "C", "C", "C", "C", "C", "C", "C", "C", "C", "C", "C", "C", "C", "C", "C", "C", "C", "C", "C", "C", "C", "C", "C", "C", "C", "C", "C", "C", "C", "C", "C", "C", "C", "C", "C", "C", "C", "C", "C", "C", "C", "C", "C", "C", "C", "C", "C", "C", "C", "C", "C", "C", "C", "C", "C", "C", "C", "C", "C", "C", "C", "C", "C", "C", "Ni", "Ni", "Ni", "V", "Ni", "Ni", "V", "Ni", "Ni", "V", "Ni", "Ni", "Ni", "V", "Ni", "Ni", "Ni", "V", "Ni", "Ni"], "cartesian_positions_angstrom": [[-1.263, 3.626, -14.552], [-3.782, 3.591, -14.479], [0.001, 1.418, -14.545], [-2.527, 1.418, -14.546], [-1.264, 2.219, -12.567], [-3.779, 2.12, -12.512], [-0.044, 0.026, -12.494], [-2.479, 0.026, -12.495], [-5.03, -0.001, -10.524], [-3.781, 2.193, -10.528], [-2.509, -0.001, -10.526], [-1.263, 2.177, -10.509], [-3.768, 0.734, -10.065], [-5.04, 2.909, -10.043], [-1.252, 0.724, -10.034], [-2.521, 2.909, -10.045], [-3.776, 0.732, -8.482], [-1.251, 0.717, -8.47], [-5.035, 2.908, -8.475], [-2.519, 2.905, -8.474], [-2.511, 1.448, -7.967], [-5.034, 1.456, -7.969], [-1.259, 3.628, -7.966], [-3.778, 3.637, -7.97], [-5.03, 1.45, -6.426], [-2.516, 1.452, -6.422], [-3.772, 3.637, -6.425], [-1.258, 3.63, -6.426], [-1.255, 2.177, -5.913], [-3.773, 2.182, -5.913], [-2.513, -0.0, -5.909], [-5.036, -0.004, -5.91], [-1.258, 2.177, -4.368], [-3.775, 2.185, -4.371], [-2.518, 4.36, -4.367], [0.002, 4.359, -4.367], [-3.776, 0.732, -3.851], [0.001, 2.905, -3.85], [-1.258, 0.724, -3.848], [-2.516, 2.906, -3.851], [-3.777, 0.727, -2.313], [0.0, 2.907, -2.313], [-1.259, 0.727, -2.313], [-2.518, 2.907, -2.313], [-2.518, 1.454, -1.799], [-3.777, 3.634, -1.799], [0.0, 1.454, -1.799], [-1.259, 3.634, -1.799], [-2.518, 1.454, -0.257], [-3.777, 3.634, -0.257], [0.0, 1.454, -0.257], [-1.259, 3.634, -0.257], [-1.259, 2.18, 0.257], [-2.518, 4.361, 0.257], [-3.777, 2.18, 0.257], [0.0, 4.361, 0.257], [-1.259, 2.18, 1.799], [-2.518, 4.361, 1.799], [-3.777, 2.18, 1.799], [0.0, 4.361, 1.799], [0.0, 2.907, 2.313], [-1.259, 0.727, 2.313], [-2.518, 2.907, 2.313], [-3.777, 0.727, 2.313], [-0.001, 2.91, 3.854], [-1.259, 0.725, 3.847], [-2.518, 2.908, 3.854], [-3.779, 0.725, 3.848], [-2.518, 1.451, 4.362], [-0.002, 1.454, 4.363], [-3.777, 3.636, 4.359], [-1.26, 3.634, 4.359], [-2.518, 1.45, 5.911], [-5.036, 1.457, 5.912], [-3.776, 3.636, 5.906], [-1.257, 3.635, 5.908], [-2.514, -0.003, 6.41], [-3.774, 2.184, 6.407], [-1.26, 2.181, 6.412], [-5.035, 0.002, 6.408], [-3.779, 2.186, 7.971], [-2.515, 0.0, 7.976], [-5.037, -0.005, 7.975], [-1.261, 2.182, 7.994], [-3.777, 0.727, 8.439], [-2.522, 2.913, 8.461], [-5.036, 2.909, 8.464], [-1.258, 0.719, 8.458], [-2.563, 2.879, 10.431], [-4.998, 2.879, 10.432], [-1.264, 0.784, 10.444], [-3.78, 0.682, 10.504], [-5.046, 1.485, 12.482], [-2.517, 1.484, 12.483], [-1.264, 3.672, 12.421], [-3.782, 3.636, 12.486], [-1.264, 2.254, 14.485], [-3.784, 2.243, 14.51], [-5.047, 0.062, 14.481], [-2.518, 0.063, 14.482], [-3.783, 0.841, 16.498], [-1.267, 0.839, 16.501], [-2.523, 3.02, 16.5], [-5.044, 3.021, 16.5], [-1.267, 3.788, 18.513], [-3.785, 3.797, 18.489], [-5.049, 1.616, 18.517], [-2.52, 1.618, 18.518]]}, "structure_relaxed_in_r2scan": {"lattice_angstrom": [[0.0, 4.361, 0.0], [-5.035, 0.0, 0.0], [-2.518, -1.375, 35.057]], "species": ["Ni", "V", "Ni", "Ni", "V", "Ni", "Ni", "Ni", "C", "C", "C", "C", "C", "C", "C", "C", "C", "C", "C", "C", "C", "C", "C", "C", "C", "C", "C", "C", "C", "C", "C", "C", "C", "C", "C", "C", "C", "C", "C", "C", "C", "C", "C", "C", "C", "C", "C", "C", "C", "C", "C", "C", "C", "C", "C", "C", "C", "C", "C", "C", "C", "C", "C", "C", "C", "C", "C", "C", "C", "C", "C", "C", "C", "C", "C", "C", "C", "C", "C", "C", "C", "C", "C", "C", "C", "C", "C", "C", "Ni", "Ni", "Ni", "V", "Ni", "Ni", "V", "Ni", "Ni", "V", "Ni", "Ni", "Ni", "V", "Ni", "Ni", "Ni", "V", "Ni", "Ni"], "cartesian_positions_angstrom": [[-1.26, 3.677, -14.542], [-3.778, 3.633, -14.509], [-0.004, 1.47, -14.532], [-2.517, 1.47, -14.532], [-1.26, 2.253, -12.547], [-3.778, 2.177, -12.52], [-0.034, 0.048, -12.504], [-2.486, 0.048, -12.505], [-5.038, 0.003, -10.529], [-3.776, 2.194, -10.532], [-2.518, 0.003, -10.529], [-1.259, 2.172, -10.499], [-3.778, 0.734, -10.068], [-5.036, 2.913, -10.055], [-1.26, 0.724, -10.039], [-2.516, 2.913, -10.055], [-3.776, 0.725, -8.483], [-1.257, 0.724, -8.473], [-5.037, 2.909, -8.473], [-2.521, 2.902, -8.473], [-2.518, 1.448, -7.969], [-5.033, 1.453, -7.973], [-1.263, 3.635, -7.97], [-3.776, 3.634, -7.975], [-5.036, 1.456, -6.425], [-2.516, 1.451, -6.42], [-3.777, 3.632, -6.426], [-1.255, 3.634, -6.421], [-1.259, 2.182, -5.91], [-3.775, 2.178, -5.914], [-2.518, -0.004, -5.913], [-5.031, 0.003, -5.914], [-1.262, 2.184, -4.366], [-3.774, 2.179, -4.37], [-2.516, 4.366, -4.368], [-0.0, 4.357, -4.37], [-3.779, 0.726, -3.855], [0.002, 2.904, -3.855], [-1.255, 0.729, -3.855], [-2.52, 2.913, -3.855], [-3.777, 0.727, -2.313], [0.0, 2.907, -2.313], [-1.259, 0.727, -2.313], [-2.518, 2.907, -2.313], [-2.518, 1.454, -1.799], [-3.777, 3.634, -1.799], [0.0, 1.454, -1.799], [-1.259, 3.634, -1.799], [-2.518, 1.454, -0.257], [-3.777, 3.634, -0.257], [0.0, 1.454, -0.257], [-1.259, 3.634, -0.257], [-1.259, 2.18, 0.257], [-2.518, 4.361, 0.257], [-3.777, 2.18, 0.257], [0.0, 4.361, 0.257], [-1.259, 2.18, 1.799], [-2.518, 4.361, 1.799], [-3.777, 2.18, 1.799], [0.0, 4.361, 1.799], [0.0, 2.907, 2.313], [-1.259, 0.727, 2.313], [-2.518, 2.907, 2.313], [-3.777, 0.727, 2.313], [0.001, 2.904, 3.856], [-1.26, 0.727, 3.856], [-2.519, 2.909, 3.857], [-3.776, 0.728, 3.856], [-2.517, 1.456, 4.367], [-0.001, 1.451, 4.369], [-3.778, 3.636, 4.367], [-1.257, 3.634, 4.364], [-2.516, 1.459, 5.916], [-5.034, 1.449, 5.918], [-3.772, 3.635, 5.916], [-1.262, 3.632, 5.914], [-2.514, 0.005, 6.419], [-3.778, 2.184, 6.417], [-1.255, 2.18, 6.424], [-5.038, -0.007, 6.416], [-3.776, 2.182, 7.983], [-2.516, -0.003, 8.0], [-5.036, -0.003, 7.998], [-1.259, 2.178, 8.01], [-3.777, 0.734, 8.444], [-2.52, 2.906, 8.473], [-5.033, 2.906, 8.472], [-1.258, 0.719, 8.476], [-2.552, 2.869, 10.448], [-5.003, 2.87, 10.448], [-1.26, 0.74, 10.464], [-3.778, 0.666, 10.492], [-5.035, 1.452, 12.477], [-2.521, 1.452, 12.476], [-1.26, 3.649, 12.452], [-3.778, 3.606, 12.486], [-1.261, 2.204, 14.491], [-3.778, 2.202, 14.493], [-5.04, 0.021, 14.488], [-2.518, 0.021, 14.488], [-3.778, 0.776, 16.5], [-1.261, 0.776, 16.5], [-2.52, 2.957, 16.501], [-5.037, 2.957, 16.501], [-1.261, 3.709, 18.51], [-3.779, 3.71, 18.509], [-5.04, 1.53, 18.513], [-2.518, 1.53, 18.513]]}}, {"contact_face": "(112)", "contact_strains_percent": [2.0, 0.6], "area_angstrom2": 22.0, "formula": "C88Ni21V7", "electron_barrier_eV": 4.44, "hole_barrier_eV": 0.85, "interface_energy_J_per_m2": 3.33, "k_mesh": [6, 6, 1], "largest_force_eV_per_angstrom": 0.237, "relaxation_settled": true, "thickest_mixed_layer_angstrom": 0.0, "contact_atoms": 28, "contact_atoms_over_3.6_angstrom_from_the_semiconductors": 20, "structure_from_the_learned_potential": {"lattice_angstrom": [[0.0, 4.361, 0.0], [-5.035, 0.0, 0.0], [-0.005, 1.226, 37.13]], "species": ["Ni", "V", "Ni", "Ni", "V", "Ni", "Ni", "Ni", "C", "C", "C", "C", "C", "C", "C", "C", "C", "C", "C", "C", "C", "C", "C", "C", "C", "C", "C", "C", "C", "C", "C", "C", "C", "C", "C", "C", "C", "C", "C", "C", "C", "C", "C", "C", "C", "C", "C", "C", "C", "C", "C", "C", "C", "C", "C", "C", "C", "C", "C", "C", "C", "C", "C", "C", "C", "C", "C", "C", "C", "C", "C", "C", "C", "C", "C", "C", "C", "C", "C", "C", "C", "C", "C", "C", "C", "C", "C", "C", "C", "C", "C", "C", "C", "C", "C", "C", "Ni", "Ni", "Ni", "V", "Ni", "Ni", "V", "Ni", "Ni", "Ni", "V", "Ni", "Ni", "Ni", "V", "Ni", "Ni", "Ni", "V", "Ni"], "cartesian_positions_angstrom": [[-1.261, 0.724, -14.551], [-3.78, 0.759, -14.486], [0.004, 2.934, -14.549], [-2.526, 2.935, -14.549], [-1.261, 2.131, -12.566], [-3.779, 2.23, -12.513], [-2.48, 4.328, -12.497], [-0.041, 4.328, -12.497], [-2.515, 0.003, -10.528], [-3.775, 2.174, -10.529], [-5.035, 0.002, -10.528], [-1.257, 2.182, -10.508], [-3.775, 0.726, -10.053], [-5.029, 2.91, -10.041], [-2.52, 2.91, -10.042], [-1.257, 0.727, -10.034], [-3.776, 0.724, -8.473], [-5.029, 2.908, -8.472], [-2.518, 2.907, -8.471], [-1.256, 0.723, -8.469], [-2.518, 1.45, -7.971], [-5.033, 1.455, -7.966], [-1.255, 3.631, -7.968], [-3.773, 3.633, -7.964], [-2.515, 1.457, -6.424], [-5.033, 1.455, -6.416], [-1.256, 3.635, -6.422], [-3.774, 3.635, -6.418], [-2.514, 0.004, -5.911], [0.003, 0.001, -5.906], [-1.259, 2.183, -5.909], [-3.772, 2.182, -5.909], [-2.518, 0.002, -4.37], [-5.034, 0.004, -4.366], [-1.256, 2.177, -4.367], [-3.777, 2.183, -4.367], [-3.776, 0.731, -3.855], [-0.001, 2.91, -3.854], [-1.261, 0.724, -3.855], [-2.514, 2.906, -3.858], [-3.777, 0.727, -2.313], [0.0, 2.907, -2.313], [-1.259, 0.727, -2.313], [-2.518, 2.907, -2.313], [-2.518, 1.454, -1.799], [-3.777, 3.634, -1.799], [0.0, 1.454, -1.799], [-1.259, 3.634, -1.799], [-2.518, 1.454, -0.257], [-3.777, 3.634, -0.257], [0.0, 1.454, -0.257], [-1.259, 3.634, -0.257], [-1.259, 2.18, 0.257], [-2.518, 4.361, 0.257], [-3.777, 2.18, 0.257], [0.0, 4.361, 0.257], [-1.259, 2.18, 1.799], [-2.518, 4.361, 1.799], [-3.777, 2.18, 1.799], [0.0, 4.361, 1.799], [0.0, 2.907, 2.313], [-1.259, 0.727, 2.313], [-2.518, 2.907, 2.313], [-3.777, 0.727, 2.313], [-0.004, 2.911, 3.854], [-1.261, 0.728, 3.856], [-2.522, 2.911, 3.856], [-3.778, 0.734, 3.854], [-1.261, 3.635, 4.376], [-3.78, 3.641, 4.369], [-5.038, 1.455, 4.363], [-2.518, 1.459, 4.367], [-0.009, 1.459, 5.904], [-3.783, 3.637, 5.912], [-1.271, 3.642, 5.918], [-2.527, 1.459, 5.909], [-3.787, 2.182, 6.419], [-1.265, 2.184, 6.423], [-0.006, 0.007, 6.421], [-2.529, 0.009, 6.43], [-1.263, 2.188, 7.969], [-3.789, 2.18, 7.967], [-0.007, 0.004, 7.971], [-2.523, 0.0, 7.977], [-1.265, 0.736, 8.474], [-3.782, 0.727, 8.478], [-2.53, 2.903, 8.477], [-5.04, 2.911, 8.476], [-1.265, 0.738, 10.04], [-2.525, 2.911, 10.046], [-0.004, 2.913, 10.043], [-3.784, 0.737, 10.059], [-1.264, 3.64, 10.508], [-3.783, 3.646, 10.525], [-0.006, 1.461, 10.529], [-2.525, 1.457, 10.53], [-2.488, 1.485, 12.498], [-0.048, 1.485, 12.498], [-3.785, 3.584, 12.511], [-1.266, 3.676, 12.569], [-0.003, 2.873, 14.549], [-2.534, 2.873, 14.55], [-3.787, 0.688, 14.492], [-1.269, 0.722, 14.552], [-2.532, 4.294, 16.548], [-0.004, 4.295, 16.549], [-1.269, 2.114, 16.575], [-3.785, 2.106, 16.554], [-0.007, 1.336, 18.566], [-2.528, 1.336, 18.566], [-3.786, 3.517, 18.567], [-1.267, 3.517, 18.567], [-2.53, 2.739, 20.584], [-0.003, 2.739, 20.584], [-1.268, 0.56, 20.557], [-3.784, 0.567, 20.58]]}, "structure_relaxed_in_r2scan": {"lattice_angstrom": [[0.0, 4.361, 0.0], [-5.035, 0.0, 0.0], [-0.011, 1.36, 37.114]], "species": ["Ni", "V", "Ni", "Ni", "V", "Ni", "Ni", "Ni", "C", "C", "C", "C", "C", "C", "C", "C", "C", "C", "C", "C", "C", "C", "C", "C", "C", "C", "C", "C", "C", "C", "C", "C", "C", "C", "C", "C", "C", "C", "C", "C", "C", "C", "C", "C", "C", "C", "C", "C", "C", "C", "C", "C", "C", "C", "C", "C", "C", "C", "C", "C", "C", "C", "C", "C", "C", "C", "C", "C", "C", "C", "C", "C", "C", "C", "C", "C", "C", "C", "C", "C", "C", "C", "C", "C", "C", "C", "C", "C", "C", "C", "C", "C", "C", "C", "C", "C", "Ni", "Ni", "Ni", "V", "Ni", "Ni", "V", "Ni", "Ni", "Ni", "V", "Ni", "Ni", "Ni", "V", "Ni", "Ni", "Ni", "V", "Ni"], "cartesian_positions_angstrom": [[-1.259, 0.691, -14.545], [-3.777, 0.729, -14.5], [-0.004, 2.896, -14.531], [-2.515, 2.896, -14.531], [-1.26, 2.107, -12.544], [-3.777, 2.196, -12.52], [-2.484, 4.316, -12.51], [-0.034, 4.316, -12.51], [-2.515, 0.007, -10.533], [-3.775, 2.171, -10.532], [-5.037, 0.005, -10.533], [-1.258, 2.183, -10.499], [-3.776, 0.725, -10.06], [-5.032, 2.91, -10.057], [-2.519, 2.912, -10.057], [-1.258, 0.726, -10.037], [-3.777, 0.724, -8.477], [-5.031, 2.908, -8.476], [-2.52, 2.906, -8.476], [-1.258, 0.724, -8.469], [-2.519, 1.453, -7.973], [-5.034, 1.455, -7.972], [-1.258, 3.63, -7.972], [-3.775, 3.631, -7.972], [-2.517, 1.459, -6.426], [-5.035, 1.456, -6.422], [-1.258, 3.636, -6.424], [-3.775, 3.634, -6.423], [-2.517, 0.005, -5.914], [0.002, 0.002, -5.912], [-1.258, 2.183, -5.911], [-3.775, 2.181, -5.91], [-2.519, 0.0, -4.371], [-5.039, -0.001, -4.368], [-1.261, 2.182, -4.367], [-3.778, 2.179, -4.366], [-3.779, 0.725, -3.856], [-0.001, 2.906, -3.854], [-1.261, 0.728, -3.855], [-2.52, 2.908, -3.855], [-3.777, 0.727, -2.313], [0.0, 2.907, -2.313], [-1.259, 0.727, -2.313], [-2.518, 2.907, -2.313], [-2.518, 1.454, -1.799], [-3.777, 3.634, -1.799], [0.0, 1.454, -1.799], [-1.259, 3.634, -1.799], [-2.518, 1.454, -0.257], [-3.777, 3.634, -0.257], [0.0, 1.454, -0.257], [-1.259, 3.634, -0.257], [-1.259, 2.18, 0.257], [-2.518, 4.361, 0.257], [-3.777, 2.18, 0.257], [0.0, 4.361, 0.257], [-1.259, 2.18, 1.799], [-2.518, 4.361, 1.799], [-3.777, 2.18, 1.799], [0.0, 4.361, 1.799], [0.0, 2.907, 2.313], [-1.259, 0.727, 2.313], [-2.518, 2.907, 2.313], [-3.777, 0.727, 2.313], [0.004, 2.911, 3.854], [-1.252, 0.731, 3.857], [-2.513, 2.904, 3.855], [-3.771, 0.73, 3.856], [-1.256, 3.636, 4.366], [-3.77, 3.634, 4.367], [-5.029, 1.458, 4.369], [-2.512, 1.453, 4.374], [0.001, 1.459, 5.912], [-3.777, 3.638, 5.911], [-1.258, 3.64, 5.909], [-2.516, 1.458, 5.917], [-3.776, 2.185, 6.421], [-1.256, 2.188, 6.423], [0.001, 0.005, 6.423], [-2.518, 0.002, 6.422], [-1.261, 2.179, 7.972], [-3.774, 2.18, 7.97], [0.002, -0.008, 7.972], [-2.518, 0.004, 7.97], [-1.255, 0.725, 8.472], [-3.779, 0.726, 8.478], [-2.52, 2.911, 8.474], [-5.032, 2.9, 8.474], [-1.264, 0.73, 10.04], [-2.524, 2.905, 10.056], [-0.003, 2.906, 10.055], [-3.782, 0.732, 10.062], [-1.263, 3.632, 10.498], [-3.782, 3.644, 10.53], [-0.007, 1.451, 10.533], [-2.522, 1.45, 10.534], [-2.492, 1.486, 12.511], [-0.043, 1.486, 12.511], [-3.786, 3.606, 12.519], [-1.269, 3.692, 12.545], [-0.013, 2.901, 14.532], [-2.525, 2.9, 14.532], [-3.787, 0.707, 14.5], [-1.269, 0.743, 14.545], [-2.531, 4.33, 16.543], [-0.009, 4.33, 16.543], [-1.27, 2.146, 16.551], [-3.788, 2.145, 16.549], [-0.012, 1.394, 18.558], [-2.529, 1.394, 18.558], [-3.788, 3.574, 18.558], [-1.27, 3.574, 18.558], [-2.532, 2.82, 20.572], [-0.009, 2.82, 20.572], [-1.27, 0.644, 20.564], [-3.788, 0.645, 20.566]]}}], "run_times": ["structure search with the learned potential PET-MAD, 5 runs (108 to 216 atoms): 578 to 1,570 s each on 16 vCPUs (AMD EPYC).", "r²SCAN relaxation in our DFT code, 2 runs (108 to 116 atoms): 271 to 584 s each on 16 vCPUs (Intel Xeon).", "r²SCAN single point in our DFT code (108 atoms): 437 s on 16 vCPUs (Intel Xeon).", "r²SCAN single point in our DFT code (116 atoms): 148 s on 16 vCPUs (Intel Xeon)."]}